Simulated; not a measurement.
{"formula": "Pd2Ge", "space_group": "P-62m", "property": "dilute substitutional solute", "of": {"solute": "Fe"}, "method": {"name": "r²SCAN supercell, relaxed in a fixed cell and corrected for its strain", "program": "dft", "known_error": "In pure non-magnetic metals, plain r²SCAN missed 22 measured heats of solution by 0.13 eV on average and up to 0.5, 32 changes of volume by 0.6 Å³ and up to 3.8, with transition metals' the worst, and 18 bindings with a vacancy by 0.07 eV and up to 0.2, and all three heats at saturation were 0.3 to 0.7 eV too high; no compound was checked."}, "notes": ["One atom of Fe took the place of one of Ge or Pd in a supercell of 54 atoms that repeats every 9.7 Å, and the atoms were relaxed in the fixed cell. Each of four unlike sites was calculated.", "An element's sites are numbered in the order in which the structure lists them."], "caution": "The crystal's structure or ground state is in some doubt; see the notes after the results.", "values": {"replaces": "Ge", "site": ["Ge", "2d", "1/3", "2/3", 0.5], "heat_of_solution_from_its_element_eV": 0.42, "chemical_potential_of_the_replaced_atom_for_that_heat_from_its_element_eV": -1.15, "heat_of_solution_at_saturation_eV": 0.49, "change_of_volume_Å3_per_solute_atom": -0.1, "solute_moment_μB": 3.6}, "structure": {"cell": {"a": 6.671, "c": 3.514}, "sites": [["Pd", "3f", 0.3931, 0, 0], ["Pd", "3g", 0.733, 0, 0.5], ["Ge", "1a", 0, 0, 0], ["Ge", "2d", "1/3", "2/3", 0.5]], "relaxed_in": "r²SCAN", "starting_structure": "a calculated one from the Materials Project"}, "ground_state": {"method": "r²SCAN", "program": "dft", "energy_above_hull_meV_per_atom": 0, "magnetic_order": "none"}, "notes_on_the_results": {"notes": ["Its heat of solution on Ge2 is 0.42 eV, counted from ferromagnetic bcc Fe (space group Im-3m). That is for the growth of the host that favours the solute most, with a chemical potential, counted from the element at 0 K, of −1.15 eV for Ge, in equilibrium with solid Pd₂₁Ge₈ from the Materials Project. The heat would be 0.53 eV on Pd1, 0.64 eV on Pd2 and 0.80 eV on Ge1, in the growth that favours each. So those differences needn't be site preferences. The Fe prefers the site of Ge2 to that of Pd1 by 0.63 eV where the host is grown poorest in Ge, and the site of Pd1 to that of Ge2 by 0.94 eV where it is poorest in Pd. At saturation the heat on Ge2 is 0.49 eV, with chemical potentials, counted from the elements at 0 K, of −0.02 eV for Fe and −1.10 eV for Ge, in equilibrium with solid FePd₂ from Alexandria. That heat depends on how stable solid FePd₂ really is, for which only a predicted structure was used. The higher the heat at saturation, the less dissolves. r²SCAN puts the magnetic metal Fe too low in energy beside many of its compounds, so a heat that is counted from it may be some tenths of an eV too high, above all where the solute loses its moment.", "With the Fe on Ge2, relaxing moves the nearest atoms: 9 Pd by between 0.11 Å inwards and 0.06 Å outwards. The Fe ends 0.14 Å off the site, and as nearest neighbours has 9 Pd at 2.54 to 2.68 Å. By the cell's stress and the host's bulk modulus, each atom of Fe would hardly change the crystal's volume, by −0.1 Å³. The Fe has a moment of 3.60 μB. A real solute's may fluctuate or be screened, which this calculation can't show, and its size and heat depend on it. The cell has a net moment of 4.49 μB, along the solute's. The host's largest moments, up to 0.11 μB, are on 3 Pd at 2.5 Å from the solute's site.", "On Pd1 the Fe would change the volume by −0.3 Å³, has a moment of 3.08 μB, and has 5 Ge at 2.72 to 2.77 Å and 6 Pd at 2.75 to 2.88 Å. On Pd2 it would change the volume by −1.6 Å³, has a moment of 2.70 μB, and has 4 Ge at 2.47 Å and 6 Pd at 2.79 to 2.86 Å. On Ge1 it would change the volume by +0.0 Å³, has a moment of 3.59 μB, and has 9 Pd at 2.50 to 2.62 Å.", "No site between the atoms was calculated. Each cell was relaxed again after the Fe had been pushed 0.3 Å off its place, so that no symmetry could hold it. That gained no more than 0.02 eV. A lower form may still have been missed. Zero-point motion and the entropy of vibrations are left out.", "The remaining notes are on the crystal's structure and ground state.", "Learned potentials relaxed some other structures of this formula and put them higher, and DFT didn't calculate them, so one may still be lower."]}, "run_times": {"this_property": ["Choice of a supercell: 2 s on 16 vCPUs (AMD EPYC).", "r²SCAN single point (9 atoms, 1,050 k-points): 47 s on 16 vCPUs (AMD EPYC).", "r²SCAN single point, 10 runs: from 36 s (9 atoms, 1,050 k-points) to 8.4 min (54 atoms, 175 k-points, spin-polarised) on 16 vCPUs (AMD EPYC), summing to 33 min.", "r²SCAN relaxation in a fixed cell, 16 runs (54 atoms, 3×3×3 k-mesh): from 39 s (4 steps) to 6.2 min (spin-polarised, 5 steps) on 16 vCPUs (AMD EPYC), summing to 40 min.", "Together these used 20 vCPU-hours.", "Its runs, timed or not, include those on the perfect crystal, but not any shared ones behind its elements' energies and its competing phases."]}}